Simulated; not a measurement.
{"material": "amorphous SiO₂/largely crystalline HfO₂ with an oxide layer of 50% Ge and 50% Pm", "family": "dipole layers between amorphous silica and largely crystalline hafnia", "design": {"dopant": "Pm", "codopant": "Ge", "share": 50}, "added_cations_1e14_per_cm2": {"Ge": 3.63, "Pm": 3.63}, "method": "Learned potentials made this structure. NEP89 quenched the two films, and PET-MAD relaxed them, and then, with every mass set to 25 u, melted the middle of the stack at 5000 K, held it at 3200 K for 4.5 ps, cooled it to 1400 K in 9 ps and then to 100 K, and relaxed it. r²SCAN in our DFT code at 500 eV (PAW, Γ point, dipole correction) then relaxed it for up to 12 steps, towards 0.12 eV/Å. Atoms tagged 0 stayed where the potentials put them, and those tagged 2 moved as one body. The undoped stacks' and crystalline oxides' values were calculated beforehand in our DFT code, with the same PAW files. A threshold shift is the vacuum step of a blank, which is the same stack with a layer of HfO₂, less this stack's. The learned potential is poor for open 4f shells, so it melted La in place of Pm, and only the DFT relaxation tells the two apart. There Pm is trivalent, with its 4f electrons held in the core, so their levels are left out of the gap.", "check_against_measurements": "This method missed its check: for six elements, differences between mean shifts were 0.32 V off, where 0.25 was allowed and predicting no change gives 0.44. That supports a large change's direction, and not its size. The other quantities are unchecked. No measured shift was compared for Ge. No measured shift was compared for Pm.", "limits": "There is no silicon channel, gate metal or fixed charge, and the layer was put at the interface by hand. The potentials have no explicit long-range electrostatics. PET-MAD's energies favour large dipoles more than r²SCAN's do, so it probably exaggerates differences between layers. The slab's free faces can set its gap. The melt's height is fixed by an assumed volume for each oxide, which the added thickness mostly repeats.", "note": "This is one small glass. Its step scatters from glass to glass by 0.6 to 1.2 V, depending on the layer, so only the mean of many is a prediction. A state's shares are as our DFT code divides it among the atoms, and another division would give other shares.", "caution": "Some of these results are doubtful; see the notes after them.", "zero_of_the_shifts": "The blank only adds HfO₂ to HfO₂, which should shift nothing, yet its vacuum step lies 0.26 ± 0.05 V from that of the stack with no layer, for an unknown cause. So the zero of these shifts is unsure by about that much, and those from the blank were mostly more negative than the measured ones. This layer's mean shift is negative from the blank and positive from the stack with no layer, so the calculation doesn't show which way it moves a threshold.", "threshold_shift_of_all_cells_V": {"mean": -0.233, "standard_error": 0.072, "cells": 126, "mean_from_the_stack_with_no_layer": 0.036}, "r2SCAN": {"vacuum_step_hafnia_less_silica_eV": -0.947, "slab_gap_eV": 4.063, "highest_filled_state_shares": {"O": 0.95, "Si": 0.0, "Hf": 0.05, "Ge": 0.0, "Pm": 0.0}, "lowest_empty_state_shares": {"O": 0.52, "Si": 0.03, "Hf": 0.32, "Ge": 0.1, "Pm": 0.03}, "threshold_shift_V": -0.577, "largest_force_left_eV_per_angstrom": 0.075, "dopants": {"Ge": {"effective_coordination_number": 4.18, "oxygen_bond_angstrom": 1.772, "share_of_its_oxygens_on_Si": 0.38, "share_of_its_oxygens_on_Hf": 0.44}, "Pm": {"effective_coordination_number": 4.7, "oxygen_bond_angstrom": 2.334, "share_of_its_oxygens_on_Si": 0.37, "share_of_its_oxygens_on_Hf": 0.53}}, "Si_O_Si_bridges": 43, "oxygens_on_one_Si": 10, "O_O_bonds": 0}, "structure_from_the_learned_potentials": {"cell_angstrom": [10.5, 10.5, 29.0], "elements": "O Si Si O O O Si O O O O Si O Si Si O Si Si O O O Si Si O O O O O O O O O Si O O O Si Si O O O Si O O O O Si O Si O Si O O O O Si O O Si Si O O Si Si O O Si O Si O O O Hf O O Hf O O Hf O O O Hf Hf Hf O O Hf O O Hf O O Hf O O O Hf O O O O O O Hf Hf O O O O O O O O O O O Hf Hf O O O O O O Hf Hf O O Hf O O Hf Hf Hf O O O O Hf O Hf Hf Hf Ge Ge O O O O O O O O Ge Pm O O Pm Pm Pm O O Ge O O", "tags": "1101111001111010111110111011011110010100000000110000011001111100100100001221221122211221221112221111111221112112122212211121221222112222211112211111111111111111111111", "positions_angstrom": [[0.98, 6.055, 14.882], [2.293, 8.566, 9.23], [0.545, 3.571, 8.798], [9.966, 2.581, 12.292], [10.028, 3.884, 10.069], [8.402, 1.621, 10.068], [4.297, 0.032, 13.377], [4.433, 6.752, 5.211], [5.133, 9.379, 5.707], [5.453, 9.321, 10.197], [4.819, 5.456, 9.433], [8.496, 6.911, 11.187], [7.493, 3.159, 12.588], [8.955, 9.348, 6.848], [4.912, 6.109, 13.137], [5.259, 4.156, 5.267], [9.445, 9.24, 12.209], [5.822, 8.598, 11.579], [0.358, 9.972, 12.634], [4.571, 1.359, 10.147], [8.049, 5.557, 11.944], [8.358, 6.497, 8.102], [1.789, 9.364, 12.192], [5.466, 4.806, 12.285], [1.857, 3.061, 9.63], [4.256, 7.725, 7.649], [8.856, 6.602, 9.635], [7.226, 7.903, 11.285], [6.817, 6.023, 8.025], [5.594, 9.709, 12.778], [8.334, 9.513, 13.287], [2.986, 0.033, 12.322], [4.72, 10.498, 9.314], [9.848, 2.943, 7.824], [9.446, 10.3, 8.062], [8.709, 1.455, 14.37], [4.066, 5.213, 5.645], [9.716, 2.415, 10.698], [5.896, 3.523, 7.678], [5.955, 1.586, 5.752], [10.474, 4.151, 5.535], [6.244, 3.152, 6.132], [1.408, 8.662, 7.885], [2.59, 8.597, 5.644], [10.284, 9.016, 5.922], [8.441, 7.936, 7.422], [6.949, 4.402, 11.703], [1.619, 8.828, 10.686], [6.064, 0.06, 6.366], [7.864, 3.404, 5.945], [1.165, 8.214, 6.352], [2.559, 4.74, 5.198], [1.379, 4.453, 7.701], [9.106, 9.662, 10.649], [0.205, 1.194, 10.104], [1.242, 4.994, 6.149], [0.971, 6.608, 6.181], [2.709, 6.968, 9.367], [8.832, 2.772, 13.447], [9.374, 0.334, 9.595], [4.899, 7.376, 12.126], [6.85, 4.142, 10.092], [9.262, 3.897, 6.61], [3.867, 6.323, 8.438], [3.268, 9.833, 9.05], [5.434, 0.229, 7.866], [4.122, 8.143, 6.05], [9.698, 7.619, 11.992], [6.134, 4.733, 8.739], [9.126, 5.378, 7.251], [7.634, 10.082, 6.209], [3.843, 5.244, 7.244], [3.711, 2.216, 18.435], [5.448, 7.681, 21.986], [5.447, 10.405, 21.792], [0.197, 2.176, 18.498], [8.947, 7.681, 21.984], [7.199, 5.195, 23.747], [0.265, 7.581, 18.112], [0.071, 3.756, 19.799], [8.95, 10.404, 21.792], [0.197, 2.754, 23.797], [8.947, 3.902, 23.374], [8.94, 5.05, 19.614], [7.1, 2.136, 18.452], [3.696, 5.196, 23.747], [8.946, 2.43, 21.984], [3.537, 7.165, 17.775], [3.697, 8.004, 23.799], [7.197, 2.753, 23.802], [8.942, 10.183, 19.785], [0.242, 0.995, 20.193], [6.033, 5.817, 17.455], [8.949, 9.151, 23.376], [0.198, 8.003, 23.798], [0.198, 10.446, 23.749], [5.4, 0.807, 18.218], [1.89, 4.86, 19.631], [7.079, 6.248, 20.032], [9.008, 3.458, 17.707], [0.09, 8.758, 16.589], [7.332, 8.986, 19.489], [0.066, 8.985, 19.577], [0.196, 5.196, 23.747], [1.948, 3.901, 23.373], [7.099, 7.544, 18.043], [3.786, 6.174, 19.636], [3.648, 1.016, 20.117], [7.197, 10.444, 23.749], [3.697, 9.011, 20.219], [7.322, 3.735, 19.762], [8.949, 5.155, 21.789], [3.676, 3.71, 19.911], [1.948, 10.404, 21.792], [5.448, 5.155, 21.791], [5.448, 2.43, 21.986], [7.168, 0.973, 20.177], [5.448, 3.902, 23.374], [7.197, 6.566, 22.273], [1.639, 6.059, 17.961], [5.42, 3.35, 18.151], [0.218, 6.26, 20.146], [1.948, 2.43, 21.984], [8.975, 0.953, 18.305], [3.698, 2.754, 23.8], [3.697, 1.315, 22.275], [5.474, 4.808, 19.617], [7.198, 8.003, 23.801], [1.947, 5.155, 21.791], [1.948, 9.151, 23.375], [1.909, 3.385, 18.12], [3.002, 7.83, 15.849], [0.197, 6.565, 22.273], [5.448, 9.152, 23.376], [0.196, 1.315, 22.274], [1.947, 7.682, 21.982], [3.697, 10.445, 23.75], [1.924, 0.804, 18.176], [2.768, 3.147, 13.872], [2.041, 9.996, 19.761], [2.203, 8.62, 18.174], [7.197, 1.316, 22.275], [3.697, 6.566, 22.273], [5.368, 9.917, 19.684], [8.963, 2.528, 16.027], [4.172, 2.593, 14.767], [9.253, 3.785, 14.701], [2.175, 8.298, 13.313], [8.966, 6.532, 18.16], [3.968, 10.145, 14.864], [5.731, 6.315, 14.555], [5.517, 3.688, 15.134], [3.657, 5.378, 16.506], [7.382, 1.825, 16.43], [2.34, 6.987, 14.466], [3.178, 2.603, 11.294], [4.874, 1.582, 13.447], [5.166, 8.323, 18.181], [1.528, 4.081, 15.756], [7.154, 10.189, 15.046], [1.834, 10.066, 16.099], [7.514, 8.592, 16.509], [0.157, 1.993, 16.347], [5.296, 5.234, 15.931], [3.378, 5.853, 13.561], [3.446, 2.115, 16.284]]}, "structure_after_r2SCAN": {"cell_angstrom": [10.5, 10.5, 29.0], "elements": "O Si Si O O O Si O O O O Si O Si Si O Si Si O O O Si Si O O O O O O O O O Si O O O Si Si O O O Si O O O O Si O Si O Si O O O O Si O O Si Si O O Si Si O O Si O Si O O O Hf O O Hf O O Hf O O O Hf Hf Hf O O Hf O O Hf O O Hf O O O Hf O O O O O O Hf Hf O O O O O O O O O O O Hf Hf O O O O O O Hf Hf O O Hf O O Hf Hf Hf O O O O Hf O Hf Hf Hf Ge Ge O O O O O O O O Ge Pm O O Pm Pm Pm O O Ge O O", "tags": "1101111001111010111110111011011110010100000000110000011001111100100100001221221122211221221112221111111221112112122212211121221222112222211112211111111111111111111111", "positions_angstrom": [[0.62, 5.378, 14.376], [2.244, 8.491, 9.229], [0.545, 3.571, 8.798], [9.701, 2.478, 12.286], [10.083, 3.821, 10.117], [8.407, 1.583, 9.948], [4.135, -0.404, 13.279], [4.433, 6.752, 5.211], [5.133, 9.379, 5.707], [5.573, 9.194, 10.086], [4.848, 5.497, 9.422], [8.461, 6.673, 11.185], [7.149, 2.887, 12.309], [8.955, 9.348, 6.848], [4.619, 5.956, 12.851], [5.259, 4.156, 5.267], [9.279, 9.067, 12.192], [5.747, 8.372, 11.453], [0.198, 9.815, 12.614], [4.551, 1.206, 10.212], [8.102, 5.281, 11.926], [8.358, 6.497, 8.102], [1.531, 9.034, 12.109], [5.417, 4.792, 12.068], [1.818, 2.867, 9.473], [4.256, 7.725, 7.649], [8.871, 6.507, 9.626], [7.092, 7.539, 11.283], [6.817, 6.023, 8.025], [5.53, 9.431, 12.703], [8.17, 9.148, 13.284], [2.831, -0.437, 12.224], [4.758, 10.404, 9.323], [9.848, 2.943, 7.824], [9.446, 10.3, 8.062], [8.216, 1.144, 14.066], [4.066, 5.213, 5.645], [9.659, 2.361, 10.681], [5.896, 3.523, 7.678], [5.955, 1.586, 5.752], [10.474, 4.151, 5.535], [6.244, 3.152, 6.132], [1.408, 8.662, 7.885], [2.59, 8.597, 5.644], [10.284, 9.016, 5.922], [8.441, 7.936, 7.422], [6.861, 4.287, 11.584], [1.346, 8.69, 10.559], [6.064, 0.06, 6.366], [7.864, 3.404, 5.945], [1.165, 8.214, 6.352], [2.559, 4.74, 5.198], [1.379, 4.453, 7.701], [8.924, 9.595, 10.659], [0.176, 1.066, 10.26], [1.242, 4.994, 6.149], [0.971, 6.608, 6.181], [2.679, 6.913, 9.353], [8.396, 2.515, 13.257], [9.342, 0.249, 9.622], [4.618, 7.284, 11.908], [6.917, 4.097, 9.982], [9.262, 3.897, 6.61], [3.867, 6.323, 8.438], [3.264, 9.736, 9.203], [5.434, 0.229, 7.866], [4.122, 8.143, 6.05], [9.631, 7.478, 11.934], [6.134, 4.733, 8.739], [9.126, 5.378, 7.251], [7.634, 10.082, 6.209], [3.843, 5.244, 7.244], [3.117, 1.658, 17.991], [4.821, 7.041, 21.5], [4.82, 9.764, 21.306], [-0.37, 1.584, 18.063], [8.32, 7.04, 21.498], [6.572, 4.555, 23.261], [-0.365, 7.005, 17.441], [-0.509, 3.123, 19.376], [8.323, 9.764, 21.307], [-0.43, 2.114, 23.311], [8.32, 3.262, 22.888], [8.348, 4.431, 19.133], [6.47, 1.594, 18.064], [3.07, 4.555, 23.261], [8.319, 1.79, 21.498], [2.966, 6.607, 17.445], [3.07, 7.363, 23.313], [6.57, 2.113, 23.316], [8.297, 9.58, 19.273], [-0.359, 0.334, 19.703], [5.443, 5.304, 17.146], [8.322, 8.511, 22.89], [-0.429, 7.363, 23.312], [-0.429, 9.806, 23.263], [4.788, 0.258, 17.781], [1.261, 4.288, 19.172], [6.506, 5.664, 19.576], [8.312, 2.975, 17.421], [-0.276, 8.058, 15.843], [6.662, 8.365, 19.263], [-0.612, 8.393, 18.91], [-0.43, 4.556, 23.261], [1.321, 3.261, 22.888], [6.559, 7.01, 17.757], [3.142, 5.594, 19.264], [2.991, 0.396, 19.631], [6.57, 9.804, 23.263], [3.047, 8.389, 19.683], [6.662, 3.148, 19.4], [8.322, 4.515, 21.304], [3.077, 3.119, 19.456], [1.321, 9.764, 21.306], [4.821, 4.515, 21.305], [4.821, 1.79, 21.5], [6.559, 0.371, 19.701], [4.821, 3.262, 22.888], [6.57, 5.926, 21.787], [1.034, 5.488, 17.481], [4.819, 2.794, 17.702], [-0.406, 5.625, 19.668], [1.321, 1.789, 21.498], [8.371, 0.424, 17.835], [3.071, 2.114, 23.314], [3.07, 0.675, 21.789], [4.876, 4.22, 19.171], [6.571, 7.363, 23.315], [1.32, 4.515, 21.305], [1.321, 8.511, 22.889], [1.322, 2.819, 17.682], [2.602, 7.231, 15.488], [-0.43, 5.925, 21.787], [4.822, 8.511, 22.89], [-0.431, 0.675, 21.788], [1.32, 7.041, 21.496], [3.07, 9.805, 23.264], [1.322, 0.212, 17.634], [2.418, 2.749, 13.427], [1.389, 9.406, 19.25], [1.59, 8.05, 17.668], [6.57, 0.675, 21.789], [3.07, 5.926, 21.787], [4.728, 9.328, 19.221], [8.339, 2.188, 15.734], [3.787, 2.258, 14.42], [8.607, 3.528, 14.543], [1.737, 7.908, 13.198], [8.375, 5.918, 17.669], [3.792, 9.585, 14.717], [5.254, 6.107, 14.374], [5.114, 3.367, 14.74], [3.113, 4.817, 16.102], [6.778, 1.378, 16.037], [1.935, 6.396, 14.093], [2.697, 1.865, 11.156], [4.585, 1.164, 13.296], [4.617, 7.779, 17.72], [1.095, 3.47, 15.38], [6.884, 9.779, 14.916], [1.529, 9.325, 15.667], [7.278, 8.323, 16.539], [-0.449, 1.687, 15.966], [4.774, 4.858, 15.57], [3.085, 5.528, 13.068], [2.908, 1.723, 15.831]]}, "notes_on_the_results": {"known_limit": "Where our DFT code holds a lanthanide's 4f shell in the core, it uses pslibrary's PAW files with an added f projector. That projector was set by agreement with VASP, so a repeat in VASP isn't wholly independent. "}, "run_times": ["melt and quench of 2 cells with the learned potential PET-MAD, 64 runs (166 atoms): 2,229 to 7,440 s each on 4 vCPUs (AMD EPYC, Intel Xeon).", "r²SCAN relaxation in our DFT code, 127 runs (166 atoms): 146 to 2,264 s each on 16 vCPUs (AMD EPYC, Intel Xeon).", "HSE06 single point in our DFT code, 4 runs (166 atoms): 524 to 1,050 s each on 16 vCPUs (AMD EPYC, Intel Xeon)."]}